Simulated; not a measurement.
{"formula": "MgZnMnF6", "space_group": "P-31c", "property": "orbital make-up of the electronic states", "method": {"name": "r²SCAN+U (U = 1.7 eV on Mn), with Löwdin's projections of the states", "program": "our DFT code", "known_error": "In our tests on eleven compounds of Cr to Ni, VASP's U, which acts on other orbitals than our DFT code's, gave the d states 1 to 9 points more of the valence edge, in one made the lowest empty state another band's, and moved the d states' centre up by up to 0.4 eV and the anion's p down by up to 0.6 in the five where those were compared, while another choice of orbitals often changes a share by 10 to 60% of itself."}, "notes": ["Our DFT code projects the states on free atoms' orbitals, made orthogonal by Löwdin's method, and our own script averages over energy, so counts and shares are approximate.", "A shell's centre is the mean energy of the middle 80% of its filled states, over all its element's atoms, and its marks are the means around their 10% and 90% points. Its count includes its share of the bonds, so a formally empty shell has one too.", "What a shell has below the lowest energy that is counted, as in the 2s bands of N, O and F, is left out, so its count can be short.", "In our tests against measurement (in arXiv:1505.05245 and arXiv:2007.11150), r²SCAN put the d states of Zn and Cd 1.6 to 3.2 eV too high.", "Energies are from the valence-band top, and states are counted down to −12 eV, or −17 for Zn 3d. A shell may have gaps between its marks, so its centre is a mean and needn't be a level. Weight in a distant band can pull a mark far out, and the centre too.", "The U lowers the filled states of the shell that it acts on and raises the empty ones, so these figures depend on its size.", "The shares of the highest filled and the lowest empty state are means over any states that are degenerate with them. Those within 0.3 eV can differ, since a flatter band nearby can outweigh that state.", "The remaining notes are on the crystal's structure and ground state.", "In our tests on five chlorides and bromides, the gap in r²SCAN with a U was up to 1.5 eV too narrow. We have tested no fluoride, whose gap may be several eV too narrow.", "r²SCAN+U can choose the wrong magnetic order, or give one to a crystal that really has none."], "caution": "Some of these results are doubtful; see the notes after them.", "structure": {"cell": {"a": 5.161, "c": 9.139}, "sites": [["Mg", "2c", "1/3", "2/3", 0.25], ["Zn", "2d", "2/3", "1/3", 0.25], ["Mn", "2b", 0, 0, 0], ["F", "12i", 0.0067, 0.3462, 0.1329]], "relaxed_in": "r²SCAN+U (U = 1.7 eV on Mn)", "starting_structure": "a calculated one from the Alexandria database"}, "values": {"filled_shells": {"Zn 3d": {"electrons_per_atom": 10.0, "centre_eV": -4.26, "lower_mark_eV": -5.8, "upper_mark_eV": -2.1}, "Mn 3d": {"electrons_per_atom": 5.1, "centre_eV": -1.38, "lower_mark_eV": -4.6, "upper_mark_eV": 0.0}, "F 2p": {"electrons_per_atom": 5.8, "centre_eV": -4.06, "lower_mark_eV": -5.9, "upper_mark_eV": -2.4}}, "shares_within_0.3_eV_of_the_valence_band_top_percent": {"Mn 3d": 70, "F 2p": 26, "Zn 3d": 1, "the rest": 2}, "shares_within_0.3_eV_of_the_conduction_band_bottom_percent": {"F 2p": 4, "the rest": 96}, "shares_of_the_highest_filled_state_percent": {"Mn 3d": 69, "F 2p": 27, "Zn 3d": 2, "the rest": 2}, "shares_of_the_lowest_empty_state_percent": {"F 2p": 2, "the rest": 98}}, "ground_state": {"method": "r²SCAN+U", "program": "our DFT code", "energy_above_hull_meV_per_atom": 19, "magnetic_order": "antiferromagnetic", "kind_of_order_is_decided_in_this_method": false}, "notes_on_the_results": {"notes": ["The rest of the states lies in shells that aren't named, such as most elements' outer s, or in no orbital, as between the atoms. At the conduction-band bottom it is so large that the named shells are a poor description. Most metals' empty p shells aren't projected on, so their neighbours' counts and shares take in part of that weight.", "The remaining notes are on the crystal's structure and ground state.", "The magnetic order is undecided, since the lowest states are too close to rank with confidence.", "The gap depends on the order: in r²SCAN+U and on the same k-points, another state, with a net moment of 5.0 μB per formula unit, has a gap that is 0.37 eV narrower."]}, "run_times": {"this_property": ["Our DFT code, r²SCAN+U single point with density of states (18 atoms, 108 k-points, 1,014-point k-mesh for the density of states, spin-polarised): 44 s on 16 vCPUs (AMD EPYC)."]}}